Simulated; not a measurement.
{"material": "amorphous SiO₂/largely crystalline HfO₂ with an oxide layer of 75% In and 25% Ta", "family": "dipole layers between amorphous silica and largely crystalline hafnia", "design": {"dopant": "Ta", "codopant": "In", "share": 75}, "added_cations_1e14_per_cm2": {"In": 5.44, "Ta": 1.81}, "method": "Learned potentials made this structure. NEP89 quenched the two films, and PET-MAD relaxed them, and then, with every mass set to 25 u, melted the middle of the stack at 5000 K, held it at 3200 K for 4.5 ps, cooled it to 1400 K in 9 ps and then to 100 K, and relaxed it. r²SCAN at 500 eV (PAW, Γ point, dipole correction) then relaxed it for up to 12 steps, towards 0.12 eV/Å. Atoms tagged 0 stayed where the potentials put them, and those tagged 2 moved as one body. The undoped stacks' and crystalline oxides' values were calculated beforehand in the DFT code, with the same PAW files. A threshold shift is the vacuum step of a blank, which is the same stack with a layer of HfO₂, less this stack's.", "check_against_measurements": "This method missed its check: for six elements, differences between mean shifts were 0.32 V off, where 0.25 was allowed and predicting no change gives 0.44. That supports a large change's direction, and not its size. The other quantities are unchecked. No measured shift was compared for In.", "limits": "There is no silicon channel, gate metal or fixed charge, and the layer was put at the interface by hand. The potentials have no explicit long-range electrostatics. PET-MAD's energies favour large dipoles more than r²SCAN's do, so it probably exaggerates differences between layers. The slab's free faces can set its gap. The melt's height is fixed by an assumed volume for each oxide, which the added thickness mostly repeats.", "note": "This is one small glass. Its step scatters from glass to glass by 0.6 to 1.2 V, depending on the layer, so only the mean of many is a prediction. A state's shares are as the DFT code divides it among the atoms, and another division would give other shares.", "zero_of_the_shifts": "The blank only adds HfO₂ to HfO₂, which should shift nothing, yet its vacuum step lies 0.26 ± 0.05 V from that of the stack with no layer, for an unknown cause. So the zero of these shifts is unsure by about that much, and those from the blank were mostly more negative than the measured ones. This layer's mean shift is negative from the blank and positive from the stack with no layer, so the calculation doesn't show which way it moves a threshold.", "threshold_shift_of_all_cells_V": {"mean": -0.159, "standard_error": 0.066, "cells": 127, "mean_from_the_stack_with_no_layer": 0.106}, "r2SCAN": {"vacuum_step_hafnia_less_silica_eV": -1.166, "slab_gap_eV": 3.123, "highest_filled_state_shares": {"O": 0.95, "Si": 0.0, "Hf": 0.05, "In": 0.0, "Ta": 0.0}, "lowest_empty_state_shares": {"O": 0.55, "Si": 0.03, "Hf": 0.04, "In": 0.31, "Ta": 0.07}, "threshold_shift_V": -0.256, "largest_force_left_eV_per_angstrom": 0.1, "dopants": {"In": {"effective_coordination_number": 4.88, "oxygen_bond_angstrom": 2.116, "share_of_its_oxygens_on_Si": 0.32, "share_of_its_oxygens_on_Hf": 0.68}, "Ta": {"effective_coordination_number": 5.17, "oxygen_bond_angstrom": 1.947, "share_of_its_oxygens_on_Si": 0.18, "share_of_its_oxygens_on_Hf": 0.55}}, "Si_O_Si_bridges": 41, "oxygens_on_one_Si": 14, "O_O_bonds": 0}, "structure_from_the_learned_potentials": {"cell_angstrom": [10.5, 10.5, 29.0], "elements": "O O Si O O O O O O Si Si O Si Si Si O O O Si O O O Si O O O Si Si O O Si O O O Si O Si O O Si O O O O O Si O Si O Si Si O O Si Si Si O O O O O Si O O O O Si Si O O O O Hf Hf O Hf O O Hf O Hf O O Hf Hf O Hf O Hf O O O O O O Hf O O O O O Hf O Hf O O Hf Hf O O Hf O O O O O O O O O Hf O O O O Hf O O Hf Hf Hf O O Hf O Hf Hf O O O O O Hf O In In O O In O O In O O O O O In In O O O Ta O O Ta", "tags": "1000010001111101010001000001111010010001110111011001110010010001001010101112121211112221212222111111221111212121222121221211221211112222222211221111111111111111111111", "positions_angstrom": [[5.474, 4.355, 10.12], [2.27, 1.735, 8.324], [4.449, 5.534, 6.126], [8.019, 7.15, 5.134], [8.524, 3.012, 6.358], [0.073, 5.096, 10.445], [5.318, 6.712, 5.386], [0.569, 9.319, 8.574], [6.514, 10.289, 7.624], [2.787, 0.747, 9.485], [2.436, 7.894, 11.866], [5.953, 8.619, 9.81], [4.23, 1.326, 11.839], [1.543, 0.279, 12.113], [6.81, 8.898, 8.442], [1.682, 3.483, 12.947], [5.598, 1.404, 5.761], [8.338, 9.043, 9.053], [6.651, 0.181, 6.026], [6.735, 7.722, 7.332], [9.37, 0.597, 7.777], [5.692, 0.894, 12.383], [8.494, 4.187, 7.471], [1.124, 5.967, 8.249], [9.398, 8.479, 6.825], [2.342, 7.92, 7.103], [1.857, 1.486, 6.736], [9.424, 4.036, 10.077], [4.174, 1.015, 10.262], [2.314, 7.31, 13.387], [4.177, 4.274, 17.374], [7.057, 4.287, 8.171], [3.837, 5.055, 13.026], [2.818, 5.676, 6.032], [5.484, 4.293, 8.516], [4.066, 2.903, 11.978], [4.62, 2.615, 6.259], [8.17, 0.663, 5.589], [8.886, 5.684, 7.055], [5.615, 8.033, 11.321], [0.336, 0.778, 13.049], [6.834, 4.094, 12.458], [1.88, 10.378, 6.504], [3.991, 8.145, 11.49], [9.391, 2.749, 11.029], [1.454, 5.681, 9.888], [4.791, 5.529, 7.722], [2.927, 4.05, 12.082], [6.257, 8.686, 12.656], [1.972, 9.331, 7.738], [1.638, 6.504, 6.783], [8.097, 4.946, 10.404], [3.05, 0.617, 12.717], [6.636, 4.995, 11.074], [9.27, 1.555, 6.454], [6.573, 7.714, 5.712], [1.804, 7.069, 10.618], [0.367, 1.914, 6.177], [4.869, 4.063, 5.527], [2.628, 2.142, 15.706], [4.868, 2.918, 7.86], [9.285, 6.987, 6.172], [3.149, 9.836, 8.73], [1.222, 6.353, 18.208], [9.59, 3.572, 8.499], [6.321, 9.27, 5.239], [6.342, 0.985, 13.846], [9.541, 9.507, 8.081], [1.595, 0.858, 10.593], [3.066, 2.214, 5.939], [2.56, 4.634, 10.576], [0.346, 6.641, 5.781], [6.522, 6.878, 18.324], [10.023, 2.061, 17.794], [10.104, 0.71, 20.251], [3.143, 0.823, 22.329], [6.619, 0.311, 20.044], [8.392, 9.915, 21.85], [4.7, 9.952, 19.63], [6.641, 7.51, 23.863], [1.363, 10.207, 19.726], [5.117, 2.931, 17.455], [7.014, 3.03, 19.839], [6.729, 1.852, 18.381], [10.142, 6.071, 22.34], [3.138, 4.697, 23.814], [8.396, 3.406, 23.437], [9.585, 6.413, 16.291], [4.894, 8.658, 23.434], [0.079, 3.744, 16.736], [1.394, 7.187, 22.048], [4.891, 1.941, 22.043], [4.893, 7.189, 22.045], [3.14, 9.947, 23.797], [7.235, 4.776, 15.303], [8.582, 9.905, 19.731], [5.964, 10.29, 14.909], [10.204, 3.424, 19.321], [8.298, 8.689, 14.456], [7.968, 8.21, 18.847], [10.141, 7.509, 23.863], [3.143, 6.07, 22.34], [5.064, 8.04, 19.096], [8.325, 4.493, 19.837], [2.894, 6.034, 20.161], [2.913, 7.256, 16.374], [6.642, 6.073, 22.337], [4.39, 1.228, 16.116], [10.146, 2.256, 23.857], [8.448, 0.692, 18.155], [8.393, 8.661, 23.435], [2.774, 4.102, 18.179], [8.398, 4.665, 21.857], [1.397, 1.941, 22.038], [1.388, 9.912, 21.85], [10.377, 1.359, 15.735], [6.645, 9.953, 23.806], [10.062, 5.841, 20.18], [4.898, 9.914, 21.851], [10.147, 4.699, 23.814], [3.201, 7.078, 18.437], [3.142, 2.253, 23.863], [6.898, 5.932, 20.159], [8.156, 5.473, 18.004], [4.888, 4.663, 21.858], [4.892, 3.406, 23.438], [5.179, 0.489, 17.921], [6.643, 4.7, 23.808], [1.361, 4.807, 19.56], [1.123, 3.343, 14.896], [3.481, 6.303, 14.677], [1.152, 0.849, 18.079], [8.391, 7.19, 22.046], [10.144, 0.822, 22.33], [6.642, 2.259, 23.859], [1.393, 8.656, 23.435], [6.642, 0.824, 22.332], [3.145, 7.507, 23.866], [10.142, 9.951, 23.805], [8.394, 1.94, 22.044], [8.142, 2.986, 17.231], [3.177, 0.632, 20.228], [1.395, 3.405, 23.436], [1.393, 4.661, 21.855], [9.765, 7.102, 18.426], [0.865, 7.12, 15.575], [4.141, 4.575, 15.746], [1.473, 9.182, 11.95], [9.556, 10.343, 14.405], [7.946, 1.218, 13.74], [6.15, 6.489, 11.36], [1.584, 0.131, 16.144], [1.628, 5.257, 15.024], [5.395, 6.776, 14.323], [3.484, 10.061, 15.939], [4.823, 5.675, 17.963], [0.396, 9.086, 15.49], [5.595, 4.33, 14.14], [8.681, 2.999, 12.853], [6.509, 7.806, 16.468], [9.597, 3.858, 14.449], [2.773, 8.96, 18.955], [8.803, 4.6, 16.213], [5.576, 2.202, 14.648], [10.386, 8.881, 19.29], [6.502, 8.375, 14.657]]}, "structure_after_r2SCAN": {"cell_angstrom": [10.5, 10.5, 29.0], "elements": "O O Si O O O O O O Si Si O Si Si Si O O O Si O O O Si O O O Si Si O O Si O O O Si O Si O O Si O O O O O Si O Si O Si Si O O Si Si Si O O O O O Si O O O O Si Si O O O O Hf Hf O Hf O O Hf O Hf O O Hf Hf O Hf O Hf O O O O O O Hf O O O O O Hf O Hf O O Hf Hf O O Hf O O O O O O O O O Hf O O O O Hf O O Hf Hf Hf O O Hf O Hf Hf O O O O O Hf O In In O O In O O In O O O O O In In O O O Ta O O Ta", "tags": "1000010001111101010001000001111010010001110111011001110010010001001010101112121211112221212222111111221111212121222121221211221211112222222211221111111111111111111111", "positions_angstrom": [[5.516, 4.436, 10.111], [2.27, 1.735, 8.324], [4.449, 5.534, 6.126], [8.019, 7.15, 5.134], [8.524, 3.012, 6.358], [0.15, 5.032, 10.458], [5.318, 6.712, 5.386], [0.569, 9.319, 8.574], [6.514, 10.289, 7.624], [2.872, 0.782, 9.463], [2.398, 7.973, 11.77], [5.874, 8.66, 9.732], [4.385, 1.449, 11.719], [1.748, 0.396, 12.114], [6.81, 8.898, 8.442], [1.73, 3.725, 12.837], [5.598, 1.404, 5.761], [8.335, 9.038, 9.053], [6.651, 0.181, 6.026], [6.735, 7.722, 7.332], [9.37, 0.597, 7.777], [5.889, 1.176, 12.237], [8.494, 4.187, 7.471], [1.124, 5.967, 8.249], [9.398, 8.479, 6.825], [2.342, 7.92, 7.103], [1.857, 1.486, 6.736], [9.46, 4.04, 10.058], [4.306, 1.063, 10.157], [2.221, 7.466, 13.311], [4.271, 4.666, 17.232], [7.057, 4.287, 8.171], [3.924, 5.229, 12.884], [2.818, 5.676, 6.032], [5.484, 4.293, 8.516], [4.077, 3.0, 11.868], [4.62, 2.615, 6.259], [8.17, 0.663, 5.589], [8.886, 5.684, 7.055], [5.595, 8.09, 11.238], [0.65, 0.893, 13.164], [6.91, 4.236, 12.385], [1.88, 10.378, 6.504], [3.976, 8.058, 11.424], [9.371, 2.759, 11.008], [1.462, 5.718, 9.862], [4.791, 5.529, 7.722], [3.008, 4.2, 11.978], [6.217, 8.906, 12.475], [1.972, 9.331, 7.738], [1.638, 6.504, 6.783], [8.174, 5.029, 10.332], [3.301, 0.639, 12.636], [6.712, 5.1, 10.997], [9.27, 1.555, 6.454], [6.573, 7.714, 5.712], [1.684, 7.133, 10.591], [0.367, 1.914, 6.177], [4.869, 4.063, 5.527], [2.733, 2.491, 15.545], [4.868, 2.918, 7.86], [9.285, 6.987, 6.172], [3.149, 9.836, 8.73], [1.324, 6.834, 17.91], [9.59, 3.572, 8.499], [6.321, 9.27, 5.239], [6.48, 1.256, 13.722], [9.541, 9.507, 8.081], [1.753, 1.036, 10.622], [3.066, 2.214, 5.939], [2.671, 4.766, 10.462], [0.346, 6.641, 5.781], [6.619, 7.295, 18.138], [10.114, 2.435, 17.704], [10.195, 1.216, 19.936], [3.241, 1.344, 22.062], [6.711, 0.791, 19.822], [8.491, 10.436, 21.584], [4.788, 10.393, 19.409], [6.74, 8.031, 23.597], [1.477, 10.657, 19.474], [5.186, 3.318, 17.327], [7.1, 3.491, 19.661], [6.808, 2.302, 18.214], [10.241, 6.592, 22.074], [3.237, 5.218, 23.547], [8.494, 3.927, 23.17], [9.68, 6.78, 16.035], [4.992, 9.179, 23.168], [0.168, 4.114, 16.618], [1.492, 7.708, 21.781], [4.99, 2.463, 21.777], [4.992, 7.71, 21.779], [3.239, 10.468, 23.53], [7.358, 5.11, 15.124], [8.665, 10.354, 19.485], [6.064, 10.535, 14.724], [10.298, 3.893, 19.172], [8.392, 8.954, 14.174], [8.051, 8.674, 18.598], [10.24, 8.03, 23.596], [3.241, 6.591, 22.074], [5.161, 8.49, 18.85], [8.439, 4.93, 19.592], [2.966, 6.538, 19.902], [3.094, 7.628, 16.13], [6.74, 6.594, 22.071], [4.477, 1.554, 15.95], [10.245, 2.778, 23.59], [8.506, 1.101, 17.907], [8.491, 9.182, 23.168], [2.854, 4.533, 18.005], [8.496, 5.186, 21.591], [1.495, 2.462, 21.772], [1.487, 10.434, 21.583], [10.415, 1.716, 15.634], [6.743, 10.474, 23.54], [10.161, 6.358, 19.909], [4.996, 10.435, 21.584], [10.246, 5.22, 23.548], [3.329, 7.539, 18.188], [3.241, 2.774, 23.597], [7.003, 6.398, 19.934], [8.269, 5.935, 17.79], [4.987, 5.184, 21.591], [4.99, 3.927, 23.172], [5.297, 0.866, 17.705], [6.742, 5.221, 23.542], [1.433, 5.297, 19.32], [1.214, 3.655, 14.798], [3.588, 6.552, 14.502], [1.319, 1.317, 17.857], [8.49, 7.711, 21.779], [10.243, 1.343, 22.064], [6.741, 2.78, 23.593], [1.491, 9.178, 23.168], [6.741, 1.345, 22.065], [3.244, 8.028, 23.6], [10.24, 10.472, 23.539], [8.492, 2.462, 21.777], [8.242, 3.441, 17.148], [3.281, 1.106, 19.968], [1.494, 3.926, 23.17], [1.491, 5.182, 21.588], [9.858, 7.59, 18.138], [1.024, 7.429, 15.427], [4.266, 4.899, 15.599], [1.564, 9.335, 11.803], [9.636, 10.601, 14.373], [8.082, 1.478, 13.695], [6.262, 6.602, 11.296], [1.659, 0.502, 15.933], [1.782, 5.517, 14.974], [5.501, 7.015, 14.139], [3.558, 10.408, 15.729], [4.929, 6.077, 17.78], [0.44, 9.384, 15.538], [5.708, 4.616, 14.034], [8.78, 3.266, 12.821], [6.618, 8.126, 16.243], [9.723, 4.222, 14.313], [2.882, 9.42, 18.704], [8.923, 4.983, 16.049], [5.715, 2.474, 14.52], [10.473, 9.355, 19.046], [6.605, 8.643, 14.439]]}, "run_times": ["melt and quench of 2 cells with the learned potential PET-MAD, 64 runs (166 atoms): 2,047 to 6,101 s each on 4 vCPUs (AMD EPYC, Intel Xeon).", "r²SCAN relaxation, 128 runs (166 atoms): 127 to 1,337 s each on 16 vCPUs (AMD EPYC, Intel Xeon).", "HSE06 single point, 4 runs (166 atoms): 655 to 1,292 s each on 16 vCPUs (AMD EPYC, Intel Xeon)."]}